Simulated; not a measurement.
{"formula": "ScTi2", "space_group": "Cmcm", "property": "surface energy and work function", "of": {"face": "(1 0 0)", "terminations": ["Sc, with Ti at 1.76 Å beneath it as cut", "Ti, with Ti at 1.31 Å beneath it as cut"]}, "method": {"name": "r²SCAN on a slab", "program": "dft", "known_error": "In our r²SCAN tests on four faces of Fe and Ni, work functions were 0.25 to 1.0 eV too low, and Fe's mean surface energy matched measurement; other magnets' are untested."}, "notes": ["The slab was started in the crystal's magnetic order, and no other was tried at the face.", "The surface stress is rough: in our test on one face of a metal, it went from 0.8 to 1.9 N/m with the mesh and the thickness.", "The moments are sizes, for each element's outermost atoms, however deep those lie. Each is within a sphere whose radius is about 0.4 of its atom's shortest bond, so a change in that bond at the face changes the value by that alone.", "The cut breaks 40.9 Sc–Ti (3.00 to 3.23 Å) and 8.2 Ti–Ti (3.53 Å) bonds per nm², for the two new faces together.", "The slab's two sides differ, so its energy and stress are their means, and any pair of numbers is in the order of the terminations.", "The slab is bare and stoichiometric. A learned potential (PET-OMat) chose its cut and starting positions, from which r²SCAN relaxed it, with its middle held. A reconstruction may have been missed, and no other thickness was tried."], "caution": "The crystal's structure or ground state is in some doubt; see the notes after the results.", "values": {"mean_surface_energy_J_per_m2": 1.53, "work_function_eV": [2.95, 3.37], "mean_tensile_surface_stress_averaged_over_directions_N_per_m": 2.2, "outer_atoms_move_out_from_slab_middle_A": [{"Sc": -0.08}, {"Ti": -0.06}], "moment_within_spheres_of_topmost_atoms_μB": [{"Ti": 0.18}, {"Ti": 0.78}], "their_moment_within_spheres_in_the_crystal_μB": [{"Ti": 0.66}, {"Ti": 0.66}]}, "structure": {"cell": {"a": 9.68, "b": 5.122, "c": 4.778}, "sites": [["Sc", "4c", 0, 0.1948, 0.25], ["Ti", "8g", 0.1823, 0.6677, 0.25]], "relaxed_in": "r²SCAN", "starting_structure": "a calculated one from the Open Quantum Materials Database", "slab": {"atoms": 18, "thickness_A": 14.5, "surface_cell": {"a": 4.78, "b": 5.12, "gamma": 90.0}}}, "ground_state": {"method": "r²SCAN", "program": "dft", "energy_above_hull_meV_per_atom": 58, "magnetic_order": "antiferromagnetic"}, "notes_on_the_results": {"notes": ["The remaining notes are on the crystal's structure and ground state.", "Only some starts reach its moments, and DFT often gives such a metal moments that the real one lacks, so this one's may not be real."]}, "run_times": {"this_property": ["The learned potential PET-OMat, first guess at the structure, which DFT may not use (6 atoms): 6 s on 4 vCPUs (Intel Xeon).", "The learned potential PET-OMat, screening and relaxations of candidate slabs, 3 runs (at most 96 atoms): from 26 s (1 face) to 79 s (12 faces) on 16 vCPUs, summing to 2.4 min.", "r²SCAN relaxation in a fixed cell, 3 runs (18 atoms, spin-polarised, cell with vacuum): from 1.8 min (64 k-points, 5 steps) to 2.9 min (64 k-points, 6 steps) on 16 vCPUs (Intel Xeon), summing to 7.3 min.", "r²SCAN single point, 6 runs (spin-polarised): from 31 s (6 atoms, 1,694 k-points) to 7.1 min (18 atoms, 120 k-points, cell with vacuum) on 16 vCPUs (Intel Xeon), summing to 14 min.", "Together these used 6.4 vCPU-hours.", "These runs were for 3 cuts of its faces together."]}}